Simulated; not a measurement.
{"material": "amorphous Al₀.₉Sc₀.₁O₁.₅ on 4H-SiC", "family": "amorphous insulators on GaN and silicon carbide", "design": {"channel": "4H-SiC", "host": "Al", "guest": "Sc", "share": 0.1, "nitrogen": 0}, "what": "one periodic stack of amorphous Al₀.₉Sc₀.₁O₁.₅ and 4H-SiC(0001), with two interfaces", "formula": "Al41Sc5C120H24O81Si120", "method": "Quenched from the melt with the learned potential PET-MAD, and partly relaxed in r²SCAN with the channel's inner planes held. The barriers use this stack's line-up, HSE06 edges for the channel, and dielectric-dependent PBE0 edges for the vibrating glass. The channel is two mirrored halves, whose backs are capped with hydrogen and face each other across a gap.", "check_against_measurements": {"summary": "Barriers for holes were compared with 18 photoemission values from three groups, mostly of simple oxides on GaN. A change of insulator within one group's values was 0.63 eV off, against 1.03 eV for predicting no change, but among the metal oxides alone it was hardly better than predicting no change. Barriers for electrons failed the same check (1.6 eV off, no better than no change), and oxynitrides, the interface's own dipole and the other properties are unchecked.", "properties": {"barrier for holes": {"bar": "missed, with an error in a change of 0.63 eV, where 0.5 was allowed and predicting no change gives 1.03", "least_change_taken_as_resolved": "0.65 eV"}}, "failed": {"barrier for electrons": "an error in a change of 1.63 eV, against a bar of 0.50 and 1.60 for predicting no change"}}, "known_limit": "Against 12 measured cases on GaN and SiC, ten of this method's conduction edges were within about 0.8 eV, as often high as low. MgO's was about 3 eV too low, and that of an oxide of Al and Ti 1.5 eV too high. So a change in the barrier for electrons between insulators was no better than predicting none.", "caveats": ["By our own rule, a cell is partly crystallised if its cations' strongest Bragg peak is over half a perfect crystal's. Glassy ones have 0.15 to 0.4 of it, and some lie between.", "The hybrid's gaps of these glasses can miss those of real films by about 2 eV either way. Silica's is 9.9 eV against a measured 8.9 (Afanas'ev and Stesmans, 2000), and MgO's barriers on GaN are 2.3 eV for holes and 0.1 for electrons, against a measured 1.2 and 2.8 (Supardan and colleagues, 2019)."], "against_photoemission": "This very pair wasn't compared. In the check's Al₂O₃ on 4H-SiC, the insulator's conduction edge over the channel's valence edge is 0.82 eV below one group's measured value, and the barrier for holes is 0.71 eV above one group's measured value. This design may miss by another amount.", "quench_ps": 13.8, "partly_crystallised": false, "strongest_bragg_peak_of_the_cations": 0.268, "barriers_ev": {"electrons": 0.796, "holes": 3.068}, "r2scan_gap_at_one_k_point_ev": 3.136, "largest_force_left_ev_angstrom": 0.043, "structure_from_learned_potential": {"lattice_angstrom": [[9.228, 5.328, 0.0], [-9.228, 5.328, 0.0], [0.0, 0.0, 44.782]], "sites_fractional": [["Si", 0.9952, 0.4998, 0.614], ["Si", 0.1567, 0.8261, 0.6144], ["Si", 0.9976, 0.0017, 0.6123], ["Si", 0.1644, 0.3342, 0.6122], ["Si", 0.3293, 0.6644, 0.6111], ["Si", 0.3261, 0.1633, 0.6114], ["Si", 0.4978, 0.4966, 0.6135], ["Si", 0.6659, 0.8382, 0.6114], ["Si", 0.4939, 0.9989, 0.6101], ["Si", 0.6605, 0.331, 0.6101], ["Si", 0.828, 0.6677, 0.6123], ["Si", 0.8345, 0.1687, 0.6122], ["C", 0.1614, 0.6639, 0.5986], ["C", 0.326, 0.9953, 0.5986], ["C", 0.1621, 0.1661, 0.5974], ["C", 0.3325, 0.4989, 0.5984], ["C", 0.498, 0.8343, 0.5974], ["C", 0.4944, 0.3305, 0.5973], ["C", 0.6621, 0.6681, 0.5989], ["C", 0.8325, 0.0014, 0.5979], ["C", 0.6646, 0.165, 0.598], ["C", 0.8295, 0.4998, 0.5984], ["C", 0.9963, 0.8344, 0.5986], ["C", 0.9979, 0.3361, 0.5986], ["Si", 0.1651, 0.6659, 0.5563], ["Si", 0.3313, 0.9986, 0.556], ["Si", 0.1657, 0.1664, 0.5556], ["Si", 0.3333, 0.4995, 0.5561], ["Si", 0.4998, 0.8334, 0.5554], ["Si", 0.4987, 0.3331, 0.5555], ["Si", 0.6657, 0.6669, 0.5562], ["Si", 0.8336, 0.0002, 0.5556], ["Si", 0.6666, 0.1663, 0.5555], ["Si", 0.8332, 0.5003, 0.556], ["Si", 0.9997, 0.8338, 0.5562], ["Si", 0.9999, 0.3345, 0.5562], ["C", 0.1667, 0.5, 0.5418], ["C", 0.3333, 0.8333, 0.5418], ["C", 0.1667, 1.0, 0.5418], ["C", 0.3333, 0.3333, 0.5418], ["C", 0.5, 0.6667, 0.5418], ["C", 0.5, 0.1667, 0.5418], ["C", 0.6667, 0.5, 0.5418], ["C", 0.8333, 0.8333, 0.5418], ["C", 0.6667, 1.0, 0.5418], ["C", 0.8333, 0.3333, 0.5418], ["C", 0.0, 0.6667, 0.5418], ["C", 0.0, 0.1667, 0.5418], ["Si", 0.1667, 0.5, 0.4995], ["Si", 0.3333, 0.8333, 0.4995], ["Si", 0.1667, 1.0, 0.4995], ["Si", 0.3333, 0.3333, 0.4995], ["Si", 0.5, 0.6667, 0.4995], ["Si", 0.5, 0.1667, 0.4995], ["Si", 0.6667, 0.5, 0.4995], ["Si", 0.8333, 0.8333, 0.4995], ["Si", 0.6667, 1.0, 0.4995], ["Si", 0.8333, 0.3333, 0.4995], ["Si", 0.0, 0.6667, 0.4995], ["Si", 0.0, 0.1667, 0.4995], ["C", 0.1667, 0.6667, 0.4854], ["C", 0.3333, 0.0, 0.4854], ["C", 0.1667, 0.1667, 0.4854], ["C", 0.3333, 0.5, 0.4854], ["C", 0.5, 0.8333, 0.4854], ["C", 0.5, 0.3333, 0.4854], ["C", 0.6667, 0.6667, 0.4854], ["C", 0.8333, 0.0, 0.4854], ["C", 0.6667, 0.1667, 0.4854], ["C", 0.8333, 0.5, 0.4854], ["C", 0.0, 0.8333, 0.4854], ["C", 0.0, 0.3333, 0.4854], ["Si", 0.1667, 0.6667, 0.4433], ["Si", 0.3333, 0.0, 0.4433], ["Si", 0.1667, 0.1667, 0.4433], ["Si", 0.3333, 0.5, 0.4433], ["Si", 0.5, 0.8333, 0.4433], ["Si", 0.5, 0.3333, 0.4433], ["Si", 0.6667, 0.6667, 0.4433], ["Si", 0.8333, 0.0, 0.4433], ["Si", 0.6667, 0.1667, 0.4433], ["Si", 0.8333, 0.5, 0.4433], ["Si", 0.0, 0.8333, 0.4433], ["Si", 0.0, 0.3333, 0.4433], ["C", 1.0, 0.5, 0.4293], ["C", 0.1667, 0.8333, 0.4293], ["C", 0.0, 0.0, 0.4293], ["C", 0.1667, 0.3333, 0.4293], ["C", 0.3333, 0.6667, 0.4293], ["C", 0.3333, 0.1667, 0.4293], ["C", 0.5, 0.5, 0.4293], ["C", 0.6667, 0.8333, 0.4293], ["C", 0.5, 1.0, 0.4293], ["C", 0.6667, 0.3333, 0.4293], ["C", 0.8333, 0.6667, 0.4293], ["C", 0.8333, 0.1667, 0.4293], ["Si", 1.0, 0.5, 0.387], ["Si", 0.1667, 0.8333, 0.387], ["Si", 0.0, 0.0, 0.387], ["Si", 0.1667, 0.3333, 0.387], ["Si", 0.3333, 0.6667, 0.387], ["Si", 0.3333, 0.1667, 0.387], ["Si", 0.5, 0.5, 0.387], ["Si", 0.6667, 0.8333, 0.387], ["Si", 0.5, 1.0, 0.387], ["Si", 0.6667, 0.3333, 0.387], ["Si", 0.8333, 0.6667, 0.387], ["Si", 0.8333, 0.1667, 0.387], ["C", 0.1667, 0.6667, 0.373], ["C", 0.3333, 0.0, 0.373], ["C", 0.1667, 0.1667, 0.373], ["C", 0.3333, 0.5, 0.373], ["C", 0.5, 0.8333, 0.373], ["C", 0.5, 0.3333, 0.373], ["C", 0.6667, 0.6667, 0.373], ["C", 0.8333, 0.0, 0.373], ["C", 0.6667, 0.1667, 0.373], ["C", 0.8333, 0.5, 0.373], ["C", 0.0, 0.8333, 0.373], ["C", 0.0, 0.3333, 0.373], ["H", 0.1667, 0.6667, 0.3491], ["H", 0.3333, 0.0, 0.3491], ["H", 0.1667, 0.1667, 0.3491], ["H", 0.3333, 0.5, 0.3491], ["H", 0.5, 0.8333, 0.3491], ["H", 0.5, 0.3333, 0.3491], ["H", 0.6667, 0.6667, 0.3491], ["H", 0.8333, 0.0, 0.3491], ["H", 0.6667, 0.1667, 0.3491], ["H", 0.8333, 0.5, 0.3491], ["H", 0.0, 0.8333, 0.3491], ["H", 0.0, 0.3333, 0.3491], ["Si", 0.0084, 0.5028, 0.9981], ["Si", 0.1696, 0.835, 0.9987], ["Si", 0.0062, 0.0069, 0.0003], ["Si", 0.1716, 0.3388, 0.0021], ["Si", 0.3397, 0.6799, 0.9993], ["Si", 0.3384, 0.1782, 0.9986], ["Si", 0.5072, 0.5057, 0.0006], ["Si", 0.6693, 0.834, 0.0014], ["Si", 0.51, 0.0059, 0.0002], ["Si", 0.6666, 0.333, 0.9996], ["Si", 0.8363, 0.6734, 0.9987], ["Si", 0.8401, 0.1754, 1.0], ["C", 0.1698, 0.6707, 0.0137], ["C", 0.338, 0.006, 0.0112], ["C", 0.1718, 0.1719, 0.0147], ["C", 0.3392, 0.5088, 0.013], ["C", 0.505, 0.839, 0.0151], ["C", 0.5034, 0.3374, 0.0145], ["C", 0.6717, 0.6698, 0.0151], ["C", 0.8374, 0.0046, 0.0132], ["C", 0.672, 0.1717, 0.0147], ["C", 0.8378, 0.5034, 0.0111], ["C", 0.0045, 0.8378, 0.0133], ["C", 0.0052, 0.3386, 0.0148], ["Si", 0.1669, 0.6672, 0.0559], ["Si", 0.334, 0.0012, 0.0552], ["Si", 0.1677, 0.1672, 0.0565], ["Si", 0.3345, 0.5021, 0.0559], ["Si", 0.5005, 0.8341, 0.0566], ["Si", 0.5004, 0.3336, 0.0563], ["Si", 0.6676, 0.6669, 0.0566], ["Si", 0.834, 0.0009, 0.056], ["Si", 0.6675, 0.1674, 0.0564], ["Si", 0.8343, 0.5007, 0.0551], ["Si", 0.0007, 0.8338, 0.0558], ["Si", 0.0005, 0.3344, 0.0565], ["C", 0.1667, 0.5, 0.0702], ["C", 0.3333, 0.8333, 0.0702], ["C", 0.1667, 1.0, 0.0702], ["C", 0.3333, 0.3333, 0.0702], ["C", 0.5, 0.6667, 0.0702], ["C", 0.5, 0.1667, 0.0702], ["C", 0.6667, 0.5, 0.0702], ["C", 0.8333, 0.8333, 0.0702], ["C", 0.6667, 1.0, 0.0702], ["C", 0.8333, 0.3333, 0.0702], ["C", 0.0, 0.6667, 0.0702], ["C", 0.0, 0.1667, 0.0702], ["Si", 0.1667, 0.5, 0.1124], ["Si", 0.3333, 0.8333, 0.1124], ["Si", 0.1667, 1.0, 0.1124], ["Si", 0.3333, 0.3333, 0.1124], ["Si", 0.5, 0.6667, 0.1124], ["Si", 0.5, 0.1667, 0.1124], ["Si", 0.6667, 0.5, 0.1124], ["Si", 0.8333, 0.8333, 0.1124], ["Si", 0.6667, 1.0, 0.1124], ["Si", 0.8333, 0.3333, 0.1124], ["Si", 0.0, 0.6667, 0.1124], ["Si", 0.0, 0.1667, 0.1124], ["C", 0.1667, 0.6667, 0.1265], ["C", 0.3333, 0.0, 0.1265], ["C", 0.1667, 0.1667, 0.1265], ["C", 0.3333, 0.5, 0.1265], ["C", 0.5, 0.8333, 0.1265], ["C", 0.5, 0.3333, 0.1265], ["C", 0.6667, 0.6667, 0.1265], ["C", 0.8333, 0.0, 0.1265], ["C", 0.6667, 0.1667, 0.1265], ["C", 0.8333, 0.5, 0.1265], ["C", 0.0, 0.8333, 0.1265], ["C", 0.0, 0.3333, 0.1265], ["Si", 0.1667, 0.6667, 0.1687], ["Si", 0.3333, 0.0, 0.1687], ["Si", 0.1667, 0.1667, 0.1687], ["Si", 0.3333, 0.5, 0.1687], ["Si", 0.5, 0.8333, 0.1687], ["Si", 0.5, 0.3333, 0.1687], ["Si", 0.6667, 0.6667, 0.1687], ["Si", 0.8333, 0.0, 0.1687], ["Si", 0.6667, 0.1667, 0.1687], ["Si", 0.8333, 0.5, 0.1687], ["Si", 0.0, 0.8333, 0.1687], ["Si", 0.0, 0.3333, 0.1687], ["C", 1.0, 0.5, 0.1826], ["C", 0.1667, 0.8333, 0.1826], ["C", 0.0, 0.0, 0.1826], ["C", 0.1667, 0.3333, 0.1826], ["C", 0.3333, 0.6667, 0.1826], ["C", 0.3333, 0.1667, 0.1826], ["C", 0.5, 0.5, 0.1826], ["C", 0.6667, 0.8333, 0.1826], ["C", 0.5, 1.0, 0.1826], ["C", 0.6667, 0.3333, 0.1826], ["C", 0.8333, 0.6667, 0.1826], ["C", 0.8333, 0.1667, 0.1826], ["Si", 1.0, 0.5, 0.2249], ["Si", 0.1667, 0.8333, 0.2249], ["Si", 0.0, 0.0, 0.2249], ["Si", 0.1667, 0.3333, 0.2249], ["Si", 0.3333, 0.6667, 0.2249], ["Si", 0.3333, 0.1667, 0.2249], ["Si", 0.5, 0.5, 0.2249], ["Si", 0.6667, 0.8333, 0.2249], ["Si", 0.5, 1.0, 0.2249], ["Si", 0.6667, 0.3333, 0.2249], ["Si", 0.8333, 0.6667, 0.2249], ["Si", 0.8333, 0.1667, 0.2249], ["C", 0.1667, 0.6667, 0.239], ["C", 0.3333, 0.0, 0.239], ["C", 0.1667, 0.1667, 0.239], ["C", 0.3333, 0.5, 0.239], ["C", 0.5, 0.8333, 0.239], ["C", 0.5, 0.3333, 0.239], ["C", 0.6667, 0.6667, 0.239], ["C", 0.8333, 0.0, 0.239], ["C", 0.6667, 0.1667, 0.239], ["C", 0.8333, 0.5, 0.239], ["C", 0.0, 0.8333, 0.239], ["C", 0.0, 0.3333, 0.239], ["H", 0.1667, 0.6667, 0.2629], ["H", 0.3333, 0.0, 0.2629], ["H", 0.1667, 0.1667, 0.2629], ["H", 0.3333, 0.5, 0.2629], ["H", 0.5, 0.8333, 0.2629], ["H", 0.5, 0.3333, 0.2629], ["H", 0.6667, 0.6667, 0.2629], ["H", 0.8333, 0.0, 0.2629], ["H", 0.6667, 0.1667, 0.2629], ["H", 0.8333, 0.5, 0.2629], ["H", 0.0, 0.8333, 0.2629], ["H", 0.0, 0.3333, 0.2629], ["Al", 0.7014, 0.5801, 0.7886], ["O", 0.5308, 0.7555, 0.7503], ["Al", 0.217, 0.7345, 0.9327], ["O", 0.1702, 0.2589, 0.8052], ["Sc", 0.8912, 0.3374, 0.6882], ["O", 0.3244, 0.6517, 0.8009], ["O", 0.6848, 0.1377, 0.691], ["O", 0.745, 0.4665, 0.808], ["O", 0.6413, 0.5216, 0.9177], ["O", 0.852, 0.106, 0.8726], ["O", 0.8954, 0.6714, 0.8559], ["O", 0.9967, 0.0219, 0.6504], ["Al", 0.5237, 0.4567, 0.8874], ["O", 0.3133, 0.9892, 0.8699], ["O", 0.2627, 0.4247, 0.7488], ["Al", 0.5281, 0.8483, 0.9415], ["Al", 0.0166, 0.2516, 0.7895], ["Al", 0.1875, 0.3395, 0.8762], ["O", 0.6195, 0.8858, 0.8071], ["Al", 0.1619, 0.1785, 0.9425], ["O", 0.2177, 0.987, 0.7196], ["O", 0.7735, 0.5546, 0.7559], ["O", 0.0999, 0.7599, 0.9055], ["O", 0.3804, 0.203, 0.8086], ["O", 0.0235, 0.4207, 0.7787], ["Al", 0.6755, 0.6825, 0.9387], ["O", 0.9833, 0.5035, 0.6514], ["Al", 0.2119, 0.1421, 0.8256], ["O", 0.225, 0.2003, 0.8629], ["O", 0.6393, 0.3052, 0.9632], ["O", 0.4787, 0.0119, 0.7338], ["O", 0.1494, 0.7076, 0.827], ["Al", 0.3764, 0.6398, 0.8971], ["Al", 0.1579, 0.5125, 0.7489], ["O", 0.8297, 0.8315, 0.9149], ["O", 0.0802, 0.9565, 0.8231], ["Al", 0.1209, 0.288, 0.7214], ["O", 0.7874, 0.4767, 0.6891], ["O", 0.8458, 0.1984, 0.964], ["O", 0.6291, 0.5877, 0.7062], ["Al", 0.9791, 0.8607, 0.7914], ["O", 0.6676, 0.8683, 0.6491], ["O", 0.6835, 0.9933, 0.9215], ["O", 0.3069, 0.1514, 0.6477], ["Al", 0.777, 0.4819, 0.8465], ["O", 0.0224, 0.1805, 0.7538], ["O", 0.9686, 0.7216, 0.7078], ["Al", 0.4428, 0.122, 0.7814], ["O", 0.9557, 0.1508, 0.7], ["O", 0.2083, 0.5703, 0.9166], ["O", 0.8438, 0.1672, 0.6486], ["Al", 0.7463, 0.1991, 0.8773], ["O", 0.1682, 0.3305, 0.9652], ["Al", 0.2957, 0.1238, 0.8893], ["O", 0.6508, 0.811, 0.9654], ["O", 0.16, 0.8204, 0.9617], ["Al", 0.7892, 0.5882, 0.718], ["O", 0.3465, 0.6808, 0.6468], ["Al", 0.3444, 0.1671, 0.7175], ["Al", 0.5309, 0.3595, 0.9418], ["Al", 0.7796, 0.9455, 0.8968], ["O", 0.5365, 0.7098, 0.9177], ["O", 0.5996, 0.0324, 0.8587], ["O", 0.7754, 0.8928, 0.7044], ["O", 0.63, 0.5241, 0.8549], ["Al", 0.431, 0.9175, 0.876], ["O", 0.1118, 0.2818, 0.9134], ["Al", 0.8392, 0.019, 0.6713], ["O", 0.8325, 0.6949, 0.9624], ["O", 0.3726, 0.4797, 0.8841], ["O", 0.5118, 0.4861, 0.6493], ["O", 0.6415, 0.3132, 0.6467], ["Al", 0.4185, 0.8276, 0.7341], ["O", 0.8489, 0.1287, 0.8087], ["Al", 0.6911, 0.1496, 0.9418], ["Sc", 0.3553, 0.3546, 0.779], ["Al", 0.7606, 0.7137, 0.8473], ["O", 0.3405, 0.2133, 0.9617], ["O", 0.4773, 0.7866, 0.6994], ["O", 0.3944, 0.8515, 0.9142], ["Al", 0.6634, 0.1348, 0.7301], ["O", 0.2452, 0.7039, 0.7495], ["O", 0.1641, 0.3235, 0.6482], ["Al", 0.969, 0.6596, 0.6682], ["O", 0.4891, 0.9935, 0.6487], ["Al", 0.6067, 0.7393, 0.7143], ["O", 0.7992, 0.3178, 0.733], ["O", 0.2338, 0.2361, 0.7018], ["Al", 0.5033, 0.7147, 0.7891], ["O", 0.9434, 0.9059, 0.754], ["O", 0.0781, 0.4304, 0.714], ["O", 0.3671, 0.7322, 0.8637], ["Al", 0.6076, 0.4397, 0.6746], ["O", 0.1276, 0.8005, 0.6501], ["O", 0.5275, 0.5581, 0.79], ["Al", 0.6887, 0.0471, 0.786], ["O", 0.4989, 0.2549, 0.6936], ["O", 0.0765, 0.7867, 0.7732], ["Al", 0.1048, 0.4135, 0.9386], ["Al", 0.2279, 0.7696, 0.789], ["O", 0.8069, 0.3472, 0.8549], ["O", 0.8277, 0.6658, 0.6484], ["Al", 0.1735, 0.1804, 0.6646], ["Al", 0.4893, 0.8311, 0.662], ["O", 0.7379, 0.0375, 0.7494], ["Sc", 0.1063, 0.8048, 0.8603], ["O", 0.0276, 0.0232, 0.9637], ["O", 0.6956, 0.2405, 0.9102], ["O", 0.5389, 0.0078, 0.9638], ["Al", 0.2391, 0.6092, 0.8367], ["O", 0.7259, 0.8451, 0.8603], ["O", 0.5263, 0.5062, 0.9643], ["O", 0.8017, 0.7489, 0.8072], ["O", 0.1475, 0.4374, 0.8511], ["O", 0.4426, 0.2792, 0.9047], ["Al", 0.7348, 0.997, 0.8404], ["Al", 0.5569, 0.1586, 0.6704], ["Sc", 0.8159, 0.3906, 0.7737], ["O", 0.3506, 0.7171, 0.9633], ["O", 0.412, 0.2325, 0.7536], ["O", 0.6368, 0.1809, 0.7812], ["O", 0.0354, 0.5014, 0.9618], ["Al", 0.8858, 0.0228, 0.734], ["Al", 0.0681, 0.8531, 0.7357], ["O", 0.3744, 0.9416, 0.7899], ["Sc", 0.0108, 0.8491, 0.9333], ["O", 0.1595, 0.0508, 0.9159]]}, "structure_after_r2scan": {"lattice_angstrom": [[9.228, 5.328, 0.0], [-9.228, 5.328, 0.0], [0.0, 0.0, 44.782]], "sites_fractional": [["Si", 0.9949, 0.4975, 0.6141], ["Si", 0.1585, 0.8256, 0.614], ["Si", 0.9969, 0.9989, 0.612], ["Si", 0.1644, 0.3317, 0.6124], ["Si", 0.3285, 0.6615, 0.6111], ["Si", 0.3259, 0.1613, 0.6112], ["Si", 0.498, 0.494, 0.6136], ["Si", 0.6653, 0.8353, 0.6112], ["Si", 0.4933, 0.9959, 0.61], ["Si", 0.6587, 0.327, 0.6102], ["Si", 0.8286, 0.6651, 0.6126], ["Si", 0.834, 0.1661, 0.6124], ["C", 0.1614, 0.6621, 0.5985], ["C", 0.3267, 0.9942, 0.5984], ["C", 0.1616, 0.164, 0.5973], ["C", 0.3323, 0.4965, 0.5986], ["C", 0.4972, 0.8316, 0.5974], ["C", 0.4941, 0.3284, 0.5972], ["C", 0.6626, 0.6658, 0.5992], ["C", 0.8319, 0.9991, 0.5979], ["C", 0.6643, 0.1623, 0.5981], ["C", 0.8283, 0.4966, 0.5987], ["C", 0.9965, 0.8322, 0.5986], ["C", 0.9979, 0.3339, 0.5989], ["Si", 0.1651, 0.6654, 0.5562], ["Si", 0.3315, 0.9984, 0.5559], ["Si", 0.1656, 0.1661, 0.5556], ["Si", 0.3332, 0.4989, 0.5562], ["Si", 0.4997, 0.833, 0.5554], ["Si", 0.4985, 0.3327, 0.5556], ["Si", 0.6658, 0.6664, 0.5563], ["Si", 0.8335, 0.9998, 0.5557], ["Si", 0.6665, 0.1658, 0.5556], ["Si", 0.8328, 0.4995, 0.5562], ["Si", 0.9996, 0.8334, 0.5562], ["Si", 0.9999, 0.3341, 0.5563], ["C", 0.1667, 0.5, 0.5418], ["C", 0.3333, 0.8333, 0.5418], ["C", 0.1667, 1.0, 0.5418], ["C", 0.3333, 0.3333, 0.5418], ["C", 0.5, 0.6667, 0.5418], ["C", 0.5, 0.1667, 0.5418], ["C", 0.6667, 0.5, 0.5418], ["C", 0.8333, 0.8333, 0.5418], ["C", 0.6667, 1.0, 0.5418], ["C", 0.8333, 0.3333, 0.5418], ["C", 0.0, 0.6667, 0.5418], ["C", 0.0, 0.1667, 0.5418], ["Si", 0.1667, 0.5, 0.4995], ["Si", 0.3333, 0.8333, 0.4995], ["Si", 0.1667, 1.0, 0.4995], ["Si", 0.3333, 0.3333, 0.4995], ["Si", 0.5, 0.6667, 0.4995], ["Si", 0.5, 0.1667, 0.4995], ["Si", 0.6667, 0.5, 0.4995], ["Si", 0.8333, 0.8333, 0.4995], ["Si", 0.6667, 1.0, 0.4995], ["Si", 0.8333, 0.3333, 0.4995], ["Si", 0.0, 0.6667, 0.4995], ["Si", 0.0, 0.1667, 0.4995], ["C", 0.1667, 0.6667, 0.4854], ["C", 0.3333, 0.0, 0.4854], ["C", 0.1667, 0.1667, 0.4854], ["C", 0.3333, 0.5, 0.4854], ["C", 0.5, 0.8333, 0.4854], ["C", 0.5, 0.3333, 0.4854], ["C", 0.6667, 0.6667, 0.4854], ["C", 0.8333, 0.0, 0.4854], ["C", 0.6667, 0.1667, 0.4854], ["C", 0.8333, 0.5, 0.4854], ["C", 0.0, 0.8333, 0.4854], ["C", 0.0, 0.3333, 0.4854], ["Si", 0.1667, 0.6667, 0.4433], ["Si", 0.3333, 0.0, 0.4433], ["Si", 0.1667, 0.1667, 0.4433], ["Si", 0.3333, 0.5, 0.4433], ["Si", 0.5, 0.8333, 0.4433], ["Si", 0.5, 0.3333, 0.4433], ["Si", 0.6667, 0.6667, 0.4433], ["Si", 0.8333, 0.0, 0.4433], ["Si", 0.6667, 0.1667, 0.4433], ["Si", 0.8333, 0.5, 0.4433], ["Si", 0.0, 0.8333, 0.4433], ["Si", 0.0, 0.3333, 0.4433], ["C", 1.0, 0.5, 0.4293], ["C", 0.1667, 0.8333, 0.4293], ["C", 0.0, 0.0, 0.4293], ["C", 0.1667, 0.3333, 0.4293], ["C", 0.3333, 0.6667, 0.4293], ["C", 0.3333, 0.1667, 0.4293], ["C", 0.5, 0.5, 0.4293], ["C", 0.6667, 0.8333, 0.4293], ["C", 0.5, 1.0, 0.4293], ["C", 0.6667, 0.3333, 0.4293], ["C", 0.8333, 0.6667, 0.4293], ["C", 0.8333, 0.1667, 0.4293], ["Si", 1.0, 0.5, 0.387], ["Si", 0.1667, 0.8333, 0.387], ["Si", 0.0, 0.0, 0.387], ["Si", 0.1667, 0.3333, 0.387], ["Si", 0.3333, 0.6667, 0.387], ["Si", 0.3333, 0.1667, 0.387], ["Si", 0.5, 0.5, 0.387], ["Si", 0.6667, 0.8333, 0.387], ["Si", 0.5, 1.0, 0.387], ["Si", 0.6667, 0.3333, 0.387], ["Si", 0.8333, 0.6667, 0.387], ["Si", 0.8333, 0.1667, 0.387], ["C", 0.1667, 0.6667, 0.373], ["C", 0.3333, 0.0, 0.373], ["C", 0.1667, 0.1667, 0.373], ["C", 0.3333, 0.5, 0.373], ["C", 0.5, 0.8333, 0.373], ["C", 0.5, 0.3333, 0.373], ["C", 0.6667, 0.6667, 0.373], ["C", 0.8333, 0.0, 0.373], ["C", 0.6667, 0.1667, 0.373], ["C", 0.8333, 0.5, 0.373], ["C", 0.0, 0.8333, 0.373], ["C", 0.0, 0.3333, 0.373], ["H", 0.1667, 0.6667, 0.3491], ["H", 0.3333, 0.0, 0.3491], ["H", 0.1667, 0.1667, 0.3491], ["H", 0.3333, 0.5, 0.3491], ["H", 0.5, 0.8333, 0.3491], ["H", 0.5, 0.3333, 0.3491], ["H", 0.6667, 0.6667, 0.3491], ["H", 0.8333, 0.0, 0.3491], ["H", 0.6667, 0.1667, 0.3491], ["H", 0.8333, 0.5, 0.3491], ["H", 0.0, 0.8333, 0.3491], ["H", 0.0, 0.3333, 0.3491], ["Si", 0.0074, 0.5003, 0.9982], ["Si", 0.1681, 0.8319, 0.9988], ["Si", 0.0044, 0.0035, 0.0004], ["Si", 0.1699, 0.3354, 0.0021], ["Si", 0.338, 0.6763, 0.9995], ["Si", 0.3369, 0.1751, 0.9988], ["Si", 0.5058, 0.5029, 0.0007], ["Si", 0.6674, 0.8307, 0.0013], ["Si", 0.5087, 0.003, 0.0001], ["Si", 0.6653, 0.3302, 0.9995], ["Si", 0.8347, 0.6702, 0.999], ["Si", 0.8389, 0.1727, 0.9999], ["C", 0.1687, 0.6683, 0.0138], ["C", 0.337, 0.0035, 0.0111], ["C", 0.1703, 0.169, 0.0147], ["C", 0.3377, 0.5057, 0.0129], ["C", 0.5038, 0.8364, 0.015], ["C", 0.5024, 0.335, 0.0145], ["C", 0.6703, 0.6674, 0.0152], ["C", 0.8358, 0.0019, 0.013], ["C", 0.6709, 0.1692, 0.0145], ["C", 0.8366, 0.5007, 0.0111], ["C", 0.0033, 0.8352, 0.0133], ["C", 0.004, 0.336, 0.0147], ["Si", 0.1667, 0.6666, 0.0559], ["Si", 0.3339, 0.0008, 0.0552], ["Si", 0.1674, 0.1668, 0.0565], ["Si", 0.3342, 0.5016, 0.0559], ["Si", 0.5004, 0.8338, 0.0565], ["Si", 0.5002, 0.3332, 0.0563], ["Si", 0.6674, 0.6665, 0.0566], ["Si", 0.8336, 0.0004, 0.0558], ["Si", 0.6673, 0.167, 0.0563], ["Si", 0.834, 0.5, 0.0551], ["Si", 0.0004, 0.8333, 0.0558], ["Si", 0.0003, 0.3339, 0.0564], ["C", 0.1667, 0.5, 0.0702], ["C", 0.3333, 0.8333, 0.0702], ["C", 0.1667, 1.0, 0.0702], ["C", 0.3333, 0.3333, 0.0702], ["C", 0.5, 0.6667, 0.0702], ["C", 0.5, 0.1667, 0.0702], ["C", 0.6667, 0.5, 0.0702], ["C", 0.8333, 0.8333, 0.0702], ["C", 0.6667, 1.0, 0.0702], ["C", 0.8333, 0.3333, 0.0702], ["C", 0.0, 0.6667, 0.0702], ["C", 0.0, 0.1667, 0.0702], ["Si", 0.1667, 0.5, 0.1124], ["Si", 0.3333, 0.8333, 0.1124], ["Si", 0.1667, 1.0, 0.1124], ["Si", 0.3333, 0.3333, 0.1124], ["Si", 0.5, 0.6667, 0.1124], ["Si", 0.5, 0.1667, 0.1124], ["Si", 0.6667, 0.5, 0.1124], ["Si", 0.8333, 0.8333, 0.1124], ["Si", 0.6667, 1.0, 0.1124], ["Si", 0.8333, 0.3333, 0.1124], ["Si", 0.0, 0.6667, 0.1124], ["Si", 0.0, 0.1667, 0.1124], ["C", 0.1667, 0.6667, 0.1265], ["C", 0.3333, 0.0, 0.1265], ["C", 0.1667, 0.1667, 0.1265], ["C", 0.3333, 0.5, 0.1265], ["C", 0.5, 0.8333, 0.1265], ["C", 0.5, 0.3333, 0.1265], ["C", 0.6667, 0.6667, 0.1265], ["C", 0.8333, 0.0, 0.1265], ["C", 0.6667, 0.1667, 0.1265], ["C", 0.8333, 0.5, 0.1265], ["C", 0.0, 0.8333, 0.1265], ["C", 0.0, 0.3333, 0.1265], ["Si", 0.1667, 0.6667, 0.1687], ["Si", 0.3333, 0.0, 0.1687], ["Si", 0.1667, 0.1667, 0.1687], ["Si", 0.3333, 0.5, 0.1687], ["Si", 0.5, 0.8333, 0.1687], ["Si", 0.5, 0.3333, 0.1687], ["Si", 0.6667, 0.6667, 0.1687], ["Si", 0.8333, 0.0, 0.1687], ["Si", 0.6667, 0.1667, 0.1687], ["Si", 0.8333, 0.5, 0.1687], ["Si", 0.0, 0.8333, 0.1687], ["Si", 0.0, 0.3333, 0.1687], ["C", 1.0, 0.5, 0.1826], ["C", 0.1667, 0.8333, 0.1826], ["C", 0.0, 0.0, 0.1826], ["C", 0.1667, 0.3333, 0.1826], ["C", 0.3333, 0.6667, 0.1826], ["C", 0.3333, 0.1667, 0.1826], ["C", 0.5, 0.5, 0.1826], ["C", 0.6667, 0.8333, 0.1826], ["C", 0.5, 1.0, 0.1826], ["C", 0.6667, 0.3333, 0.1826], ["C", 0.8333, 0.6667, 0.1826], ["C", 0.8333, 0.1667, 0.1826], ["Si", 1.0, 0.5, 0.2249], ["Si", 0.1667, 0.8333, 0.2249], ["Si", 0.0, 0.0, 0.2249], ["Si", 0.1667, 0.3333, 0.2249], ["Si", 0.3333, 0.6667, 0.2249], ["Si", 0.3333, 0.1667, 0.2249], ["Si", 0.5, 0.5, 0.2249], ["Si", 0.6667, 0.8333, 0.2249], ["Si", 0.5, 1.0, 0.2249], ["Si", 0.6667, 0.3333, 0.2249], ["Si", 0.8333, 0.6667, 0.2249], ["Si", 0.8333, 0.1667, 0.2249], ["C", 0.1667, 0.6667, 0.239], ["C", 0.3333, 0.0, 0.239], ["C", 0.1667, 0.1667, 0.239], ["C", 0.3333, 0.5, 0.239], ["C", 0.5, 0.8333, 0.239], ["C", 0.5, 0.3333, 0.239], ["C", 0.6667, 0.6667, 0.239], ["C", 0.8333, 0.0, 0.239], ["C", 0.6667, 0.1667, 0.239], ["C", 0.8333, 0.5, 0.239], ["C", 0.0, 0.8333, 0.239], ["C", 0.0, 0.3333, 0.239], ["H", 0.1667, 0.6667, 0.2629], ["H", 0.3333, 0.0, 0.2629], ["H", 0.1667, 0.1667, 0.2629], ["H", 0.3333, 0.5, 0.2629], ["H", 0.5, 0.8333, 0.2629], ["H", 0.5, 0.3333, 0.2629], ["H", 0.6667, 0.6667, 0.2629], ["H", 0.8333, 0.0, 0.2629], ["H", 0.6667, 0.1667, 0.2629], ["H", 0.8333, 0.5, 0.2629], ["H", 0.0, 0.8333, 0.2629], ["H", 0.0, 0.3333, 0.2629], ["Al", 0.6958, 0.5645, 0.7884], ["O", 0.5244, 0.7389, 0.7501], ["Al", 0.2121, 0.7232, 0.9336], ["O", 0.1619, 0.2404, 0.8053], ["Sc", 0.8853, 0.328, 0.6885], ["O", 0.3186, 0.6362, 0.8008], ["O", 0.6798, 0.1264, 0.6909], ["O", 0.7361, 0.4495, 0.808], ["O", 0.6357, 0.5117, 0.9178], ["O", 0.8465, 0.0904, 0.8723], ["O", 0.8894, 0.6545, 0.8558], ["O", 0.9953, 0.0172, 0.6502], ["Al", 0.5188, 0.4436, 0.8876], ["O", 0.3071, 0.976, 0.8699], ["O", 0.255, 0.4071, 0.7494], ["Al", 0.5236, 0.8405, 0.9415], ["Al", 0.0088, 0.2341, 0.7898], ["Al", 0.1825, 0.3263, 0.8765], ["O", 0.6116, 0.8686, 0.807], ["Al", 0.1582, 0.1704, 0.9426], ["O", 0.2081, 0.9721, 0.7197], ["O", 0.7702, 0.54, 0.7558], ["O", 0.0943, 0.7479, 0.906], ["O", 0.3736, 0.1882, 0.8093], ["O", 0.0174, 0.4039, 0.7789], ["Al", 0.6696, 0.6723, 0.9392], ["O", 0.9838, 0.5023, 0.6516], ["Al", 0.2048, 0.1259, 0.8262], ["O", 0.2186, 0.1862, 0.8633], ["O", 0.6362, 0.2998, 0.9632], ["O", 0.4724, 0.995, 0.7328], ["O", 0.1436, 0.692, 0.8268], ["Al", 0.3705, 0.6268, 0.8973], ["Al", 0.153, 0.4973, 0.7495], ["O", 0.8245, 0.8199, 0.9149], ["O", 0.0737, 0.9406, 0.8233], ["Al", 0.1134, 0.2729, 0.7218], ["O", 0.7746, 0.4555, 0.6895], ["O", 0.8447, 0.1945, 0.9637], ["O", 0.6248, 0.5741, 0.7064], ["Al", 0.9727, 0.8452, 0.7915], ["O", 0.666, 0.8643, 0.6489], ["O", 0.6797, 0.9841, 0.9212], ["O", 0.3056, 0.1475, 0.6474], ["Al", 0.7702, 0.4645, 0.8465], ["O", 0.0152, 0.1635, 0.7541], ["O", 0.9661, 0.7036, 0.7077], ["Al", 0.4366, 0.108, 0.7824], ["O", 0.9485, 0.1381, 0.7004], ["O", 0.2035, 0.5594, 0.9168], ["O", 0.8428, 0.1625, 0.6489], ["Al", 0.7422, 0.1841, 0.8771], ["O", 0.1643, 0.3236, 0.9651], ["Al", 0.2909, 0.1108, 0.8897], ["O", 0.6458, 0.8035, 0.9653], ["O", 0.1565, 0.8141, 0.9619], ["Al", 0.7844, 0.5713, 0.7178], ["O", 0.3447, 0.6754, 0.6468], ["Al", 0.3363, 0.1516, 0.7178], ["Al", 0.5254, 0.3515, 0.9422], ["Al", 0.7727, 0.9315, 0.8968], ["O", 0.5315, 0.7008, 0.9176], ["O", 0.5936, 0.0168, 0.8587], ["O", 0.7709, 0.8801, 0.704], ["O", 0.6241, 0.5082, 0.855], ["Al", 0.4249, 0.9044, 0.8762], ["O", 0.1067, 0.2715, 0.9136], ["Al", 0.8363, 0.0112, 0.671], ["O", 0.8288, 0.6887, 0.9626], ["O", 0.3676, 0.467, 0.8843], ["O", 0.5126, 0.4815, 0.6494], ["O", 0.6337, 0.3022, 0.6467], ["Al", 0.4134, 0.8115, 0.7337], ["O", 0.8398, 0.111, 0.8085], ["Al", 0.6894, 0.1419, 0.9416], ["Sc", 0.3481, 0.3379, 0.7796], ["Al", 0.7549, 0.6976, 0.8473], ["O", 0.3377, 0.209, 0.9618], ["O", 0.4742, 0.7735, 0.699], ["O", 0.3889, 0.8421, 0.9143], ["Al", 0.6567, 0.1194, 0.7299], ["O", 0.2402, 0.6888, 0.7495], ["O", 0.1641, 0.3186, 0.6484], ["Al", 0.9778, 0.6623, 0.6675], ["O", 0.4855, 0.9858, 0.6486], ["Al", 0.6027, 0.7259, 0.7139], ["O", 0.7925, 0.3023, 0.7334], ["O", 0.2264, 0.2217, 0.7021], ["Al", 0.4971, 0.6977, 0.7888], ["O", 0.935, 0.8881, 0.7538], ["O", 0.0715, 0.4164, 0.7146], ["O", 0.359, 0.7184, 0.864], ["Al", 0.5992, 0.4251, 0.675], ["O", 0.1342, 0.8028, 0.6499], ["O", 0.5218, 0.5423, 0.79], ["Al", 0.6788, 0.0295, 0.7858], ["O", 0.4902, 0.2404, 0.694], ["O", 0.0711, 0.7721, 0.7733], ["Al", 0.0975, 0.4032, 0.9388], ["Al", 0.2225, 0.7551, 0.789], ["O", 0.8017, 0.33, 0.8541], ["O", 0.8328, 0.6637, 0.6488], ["Al", 0.172, 0.1742, 0.6643], ["Al", 0.4874, 0.8242, 0.662], ["O", 0.7312, 0.0227, 0.7493], ["Sc", 0.1004, 0.7877, 0.8608], ["O", 0.025, 0.0165, 0.9638], ["O", 0.6945, 0.2313, 0.9097], ["O", 0.538, 0.0024, 0.9636], ["Al", 0.2338, 0.5945, 0.8366], ["O", 0.7209, 0.8298, 0.8602], ["O", 0.525, 0.5017, 0.9643], ["O", 0.7964, 0.7324, 0.8072], ["O", 0.1432, 0.4231, 0.8511], ["O", 0.4384, 0.267, 0.9049], ["Al", 0.7283, 0.9807, 0.8402], ["Al", 0.5522, 0.1485, 0.6706], ["Sc", 0.81, 0.3742, 0.7741], ["O", 0.3476, 0.712, 0.9633], ["O", 0.4035, 0.2147, 0.7542], ["O", 0.629, 0.1649, 0.7812], ["O", 0.0356, 0.4987, 0.9619], ["Al", 0.879, 0.0078, 0.7339], ["Al", 0.0608, 0.8364, 0.7359], ["O", 0.3685, 0.9271, 0.7899], ["Sc", 0.0061, 0.8396, 0.9339], ["O", 0.1557, 0.041, 0.9163]]}, "definitions": "The barrier for holes is the channel's valence edge less the insulator's, and that for electrons is the insulator's conduction edge less the channel's. By our own rule, the glass's valence edge passes over one filled level for every 20 anions, which in oxides usually puts it 0.2 to 0.7 eV under the highest, and with nitrogen can put it further. Its conduction edge passes over up to as many empty levels that are spread over fewer than ten atoms.", "run_times": ["r²SCAN and HSE06 on the channel's crystal (8 atoms): 8 s on 16 vCPUs (Intel Xeon).", "melt, quench and vibrations of the glass with PET-MAD, 6 runs (125 atoms): 1,288 to 2,532 s each on 4 vCPUs (AMD EPYC, Intel Xeon).", "r²SCAN relaxation of the glass in the DFT code, 6 runs (125 atoms): 91 to 264 s each on 16 vCPUs (AMD EPYC).", "levels of the glass in the DFT code, once with HSE06 and twice with dielectric-dependent PBE0, 6 runs (125 atoms): 146 to 462 s each on 16 vCPUs (AMD EPYC, Intel Xeon).", "melt and quench of the insulator on the channel with PET-MAD, 10 runs (295 atoms): 708 to 4,097 s each on 16 vCPUs (AMD EPYC, Intel Xeon).", "r²SCAN relaxation of the stack in the DFT code, 10 runs (391 atoms): 145 to 469 s each on 16 vCPUs (AMD EPYC, Intel Xeon)."]}